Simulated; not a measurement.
{"material": "amorphous In₅₁Sn₂₉Zn₁₂Ge₈ oxide", "nominal_atomic_percent": {"Ge": 3.05, "In": 19.43, "O": 61.9, "Sn": 11.05, "Zn": 4.57}, "how_its_cells_were_made": "The learned potential PET-MAD-S 1.6 cooled 6 melts of about 100 atoms (starting temperature 3300 to 4000 K) at 73 to 88 K/ps, with its pressure corrected to DFT's, to 45% of their starting temperature, and then to 300 K in a few ps. VASP, in r²SCAN+rVV10 without spin, then relaxed each glass's atoms and volume at 0 K. Springs kept the hot anions from pairing. So fast a quench leaves more disorder than a real glass has, and the composition may really crystallise or unmix.", "cell": "Number 6 of 6. One cell's values scatter about the glass's.", "atoms_in_the_cell": {"Ge": 3, "In": 18, "O": 60, "Sn": 11, "Zn": 5}, "structure": {"method": "A learned potential's quench, last relaxed in r²SCAN+rVV10 by our DFT code.", "cubic_cell_side_angstrom": 10.812, "positions_angstrom": {"Ge": [[5.55, 8.0, 8.48], [1.06, 4.66, 1.95], [0.47, 3.96, 9.52]], "In": [[8.4, 1.8, 9.42], [8.32, 9.81, 7.52], [8.14, 5.08, 8.76], [9.84, 2.01, 6.74], [8.68, 5.02, 0.89], [3.29, 3.09, 8.46], [9.01, 0.45, 1.79], [4.51, 2.8, 3.04], [0.95, 2.15, 3.96], [6.61, 3.74, 6.18], [3.29, 4.93, 4.89], [1.91, 1.36, 0.74], [4.92, 8.41, 5.46], [4.83, 5.62, 0.13], [5.93, 2.69, 0.2], [3.11, 10.45, 3.79], [10.05, 9.93, 4.88], [2.91, 9.15, 10.09]], "O": [[8.21, 3.09, 7.72], [1.5, 2.99, 2.02], [6.72, 5.48, 7.21], [8.82, 9.61, 0.19], [5.96, 10.1, 6.21], [2.21, 5.61, 2.88], [8.63, 0.4, 5.87], [8.91, 8.48, 5.85], [3.3, 1.1, 7.43], [0.75, 5.54, 8.71], [5.34, 4.42, 4.37], [1.82, 2.84, 9.99], [1.54, 10.43, 8.96], [7.57, 2.59, 4.73], [5.12, 6.39, 2.13], [0.63, 0.8, 5.73], [7.08, 0.27, 8.63], [0.66, 9.03, 6.32], [4.65, 9.53, 8.81], [1.92, 8.54, 3.21], [5.75, 1.89, 6.44], [10.18, 4.81, 2.5], [0.83, 5.15, 0.3], [7.12, 8.1, 7.73], [0.41, 3.13, 7.87], [6.13, 9.22, 0.71], [3.11, 9.62, 5.69], [5.98, 7.17, 9.96], [9.75, 0.53, 8.46], [4.53, 3.87, 1.25], [10.76, 0.61, 0.46], [6.49, 7.28, 4.73], [9.59, 3.73, 10.09], [8.13, 5.28, 4.72], [1.59, 0.51, 2.86], [3.08, 10.47, 0.83], [7.83, 6.8, 1.94], [9.85, 8.64, 8.57], [9.97, 9.72, 2.9], [2.83, 4.46, 6.86], [2.87, 2.97, 4.33], [2.01, 7.71, 8.61], [7.5, 4.12, 2.41], [3.21, 7.28, 0.48], [0.84, 8.65, 0.18], [1.05, 6.39, 6.02], [9.38, 6.08, 7.29], [4.98, 2.08, 9.23], [4.59, 9.06, 3.17], [4.9, 0.84, 3.95], [3.59, 6.97, 4.59], [10.49, 3.46, 5.2], [3.82, 4.97, 9.3], [4.53, 7.29, 7.26], [6.88, 4.49, 10.4], [4.99, 1.37, 1.48], [7.77, 1.67, 0.53], [8.77, 6.55, 10.24], [9.79, 1.93, 3.1], [7.32, 10.8, 3.18]], "Sn": [[5.65, 10.46, 2.1], [10.54, 9.98, 9.88], [8.99, 3.64, 3.76], [6.63, 5.8, 3.31], [7.64, 7.99, 0.33], [6.73, 0.76, 4.99], [7.89, 6.81, 6.13], [0.18, 7.33, 7.59], [3.41, 7.35, 2.52], [1.86, 10.58, 7.0], [5.25, 0.56, 7.89]], "Zn": [[1.8, 7.87, 5.06], [3.07, 6.13, 7.97], [1.37, 6.82, 10.38], [0.78, 9.49, 1.94], [0.74, 4.56, 6.58]]}}, "density": {"method": "The volume that VASP's r²SCAN+rVV10 gave after the learned potential's quench.", "known_error": "It was 4% from the measured density (root mean square) in 45 oxide glasses and dense films.", "g_per_cm3": 6.41}, "thermal_conductivity": {"method": "Calculated by the harmonic theory of Allen and Feldman, in r²SCAN+rVV10 without spin, by our plane-wave PAW DFT code. That relaxed the cell's atoms again at its volume, to 0.003 eV/Å, and found its force constants by perturbation theory, at 500 eV and Γ. They were interpolated to 4×4×4 wavevectors, with the long-ranged forces of the Born charges. A mode's diffusivity sums its couplings to the others by the heat flux, and we gave that sum's delta function a Gaussian's standard deviation of 1.1 meV, which is four spacings of the lower half of the modes. The modes have Bose–Einstein statistics, and the structure is frozen at every temperature. Anharmonicity, the long free paths of sound waves, any electrons' heat and a film's interfaces are left out.", "known_error": "It usually reads low, and it failed its check on films. For about 55 bulk oxide glasses at room temperature, it gave a median 0.8 of the measured value, and 0.65 to 1.1 for eight in ten. About a quarter of those were measured as diffusivities, which we multiplied by our own heat capacities. For 19 oxide and nitride films the median was 0.8 too, but that range was 0.5 to 1.6, and it predicted the changes between one laboratory's films no better than assuming none. In–Zn and In–Ga–Zn oxides read 0.45 to 0.75, and no oxide of Hf or Zr could be checked. Other temperatures are nearly unchecked, and the cold values can be much lower still, as Si₃N₄'s was at 100 K.", "at_300_k_w_per_m_k": 0.764, "along_x_y_and_z_at_300_k_w_per_m_k": [0.719, 0.809, 0.764], "by_temperature_w_per_m_k": {"100 K": 0.436, "150 K": 0.569, "200 K": 0.659, "250 K": 0.721, "300 K": 0.764, "400 K": 0.815, "500 K": 0.843, "600 K": 0.86}}, "dielectric_response": {"method": "Perturbation theory in r²SCAN+rVV10 by our DFT code, on a shifted 2×2×2 mesh, with the ions' part from the harmonic modes at Γ. One soft mode can dominate that part in a cell.", "known_error": "These weren't themselves checked against measurements. In 356 oxide cells both constants were a median 2% above those of a method in VASP, whose static constant erred by about 25% against measured oxides. That one was 1.6 to 1.8 times too high for five of nine films with much La or Zr, and only 0.4 to 0.6 of the four highest measured constants, those of Nb₂O₅, SrTa₂O₆, LaLuO₃ and a bismuth borate.", "electronic_dielectric_constant": 4.23, "static_dielectric_constant": 13.5, "mean_born_charges_e": {"Ge": 3.53, "In": 3.27, "O": -2.09, "Sn": 4.07, "Zn": 2.18}}, "run_times": ["r²SCAN+rVV10 relaxation, perturbation theory with a field and Allen–Feldman sums in our DFT code (97 atoms): 655 s on 16 vCPUs (AMD EPYC)."]}